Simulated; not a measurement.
{"formula": "Sr3IrO6", "space_group": "P1", "property": "band gap and magnetic moments under pressure", "method": {"name": "r²SCAN, from cells of slightly less and more volume with the shape and atoms relaxed, at 0 K", "program": "dft", "known_error": "In our tests of r²SCAN on nine mostly stiff crystals without moments, the gap's dE/d ln V was on average 1.0 eV from the measured one and its dE/dP 7 meV per GPa, though a soft crystal's error per GPa can be many times that, and those tests say nothing of a magnet's slopes."}, "notes": ["The slopes leave out spin–orbit coupling, which can change them.", "The remaining notes are on the crystal's structure and ground state.", "With spin–orbit coupling a gap in r²SCAN is usually too narrow, so it needn't be nearer the real one than the gap without.", "The magnetic orders were compared without spin–orbit coupling, which is strong on Ir, and can change which is lowest.", "r²SCAN can choose the wrong magnetic order, or give one to a crystal that really has none."], "caution": "The crystal's structure or ground state is in some doubt; see the notes after the results.", "values": {"gap_slope_with_pressure_meV_per_GPa": null, "gap_slope_with_log_volume_eV": null, "least_direct_gap_slope_with_log_volume_eV": null, "log_moment_slope_with_log_volume": null, "hydrostatic_bulk_modulus_GPa": null}, "structure": {"cell": {"a": 10.078, "b": 10.119, "c": 10.12, "alpha": 80.69, "beta": 71.33, "gamma": 60.66}, "sites": [["Sr", "1a", 0, 0, 0], ["Sr", "1a", 0.0034, 0.911, 0.3414], ["Sr", "1a", 0.0477, 0.3096, 0.0337], ["Sr", "1a", 0.1101, 0.6331, 0.8205], ["Sr", "1a", 0.1849, 0.9523, 0.6004], ["Sr", "1a", 0.3081, 0.2369, 0.3288], ["Sr", "1a", 0.3253, 0.574, 0.4484], ["Sr", "1a", 0.3328, 0.653, 0.0712], ["Sr", "1a", 0.4062, 0.968, 0.8441], ["Sr", "1a", 0.4421, 0.3072, 0.9481], ["Sr", "1a", 0.5463, 0.2241, 0.5733], ["Sr", "1a", 0.5924, 0.8779, 0.4676], ["Sr", "1a", 0.6305, 0.6246, 0.259], ["Sr", "1a", 0.7015, 0.9214, 0.0402], ["Sr", "1a", 0.7244, 0.5967, 0.9003], ["Sr", "1a", 0.8156, 0.2536, 0.7742], ["Sr", "1a", 0.8948, 0.2926, 0.4053], ["Sr", "1a", 0.9274, 0.594, 0.5539], ["Ir", "1a", 0.1738, 0.2685, 0.6873], ["Ir", "1a", 0.3433, 0.9436, 0.1862], ["Ir", "1a", 0.5016, 0.6077, 0.6971], ["Ir", "1a", 0.6627, 0.275, 0.2046], ["Ir", "1a", 0.8504, 0.9305, 0.6827], ["Ir", "1a", 1.0018, 0.6025, 0.1949], ["O", "1a", 0.0536, 0.2716, 0.5719], ["O", "1a", 0.0644, 0.7758, 0.5808], ["O", "1a", 0.0631, 0.3918, 0.2417], ["O", "1a", 0.0913, 0.1484, 0.8241], ["O", "1a", 0.1087, 0.6181, 0.3145], ["O", "1a", 0.1754, 0.0616, 0.3373], ["O", "1a", 0.1885, 0.532, 0.0344], ["O", "1a", 0.2111, 0.9555, 0.0806], ["O", "1a", 0.2527, 0.3811, 0.5449], ["O", "1a", 0.2903, 0.2607, 0.809], ["O", "1a", 0.3001, 0.7639, 0.8106], ["O", "1a", 0.3269, 0.7664, 0.2777], ["O", "1a", 0.3559, 0.0809, 0.6008], ["O", "1a", 0.368, 0.1119, 0.081], ["O", "1a", 0.4028, 0.4869, 0.6912], ["O", "1a", 0.4473, 0.3986, 0.1967], ["O", "1a", 0.4503, 0.7127, 0.5272], ["O", "1a", 0.5, 0.9187, 0.2692], ["O", "1a", 0.5226, 0.8022, 0.0416], ["O", "1a", 0.5515, 0.4973, 0.8702], ["O", "1a", 0.6034, 0.7286, 0.7017], ["O", "1a", 0.6026, 0.1357, 0.3267], ["O", "1a", 0.617, 0.3868, 0.3699], ["O", "1a", 0.645, 0.0848, 0.7852], ["O", "1a", 0.7072, 0.4566, 0.6039], ["O", "1a", 0.7083, 0.1699, 0.0355], ["O", "1a", 0.7333, 0.4143, 0.0898], ["O", "1a", 0.7747, 0.9071, 0.5434], ["O", "1a", 0.8214, 0.7774, 0.8004], ["O", "1a", 0.8163, 0.6485, 0.3521], ["O", "1a", 0.8831, 0.6075, 0.0725], ["O", "1a", 0.8833, 0.1587, 0.2132], ["O", "1a", 0.8837, 0.091, 0.5673], ["O", "1a", 0.9467, 0.8123, 0.1445], ["O", "1a", 0.9505, 0.9481, 0.8066], ["O", "1a", 0.9991, 0.4497, 0.78]], "relaxed_in": "r²SCAN", "starting_structure": "a guess, made by putting other elements into another crystal's structure, and relaxing or resizing it with learned potentials"}, "ground_state": {"method": "r²SCAN", "program": "dft", "energy_above_hull_meV_per_atom": 0, "band_gap_eV": 0.77, "band_gap_with_spin_orbit_eV": 0.58, "magnetic_order": "antiferromagnetic"}, "notes_on_the_results": {"notes": ["Under pressure the structure rearranges, with atoms moving by up to 0.15 Å, so the numbers that follow may be far off, and don't count as results. With 2% less and more volume (steps of 0.02 in ln V), and the shape and atoms relaxed, in the same magnetic order, the pressure changes by +2.08 and −1.95 GPa, which is a bulk modulus of 101 GPa. Each 1% of volume changes a by 0.26%, b by 0.36% and c by 0.26%, and the angles too. The r²SCAN gap changes by −19 meV when squeezed and by +7 meV when stretched. Those make no single slope. The squeezed side alone gives a dE/d ln V of 0.97 eV and the stretched side 0.34, and neither counts as a result. The least direct gap changes by −19 meV when squeezed and by +5 meV when stretched. Those make no single slope. The squeezed side alone gives a dE/d ln V of 0.93 eV and the stretched side 0.26, and neither counts as a result. The integral of the spin density's size, which is 0.30 μB per atom, changes by −0.15% when squeezed and by +0.14% when stretched, so d ln m/d ln V is 0.07.", "The remaining notes are on the crystal's structure and ground state.", "The ground state's band edges weren't searched for again with spin–orbit coupling, so its gap with that may be too wide.", "Without a U, the gap in r²SCAN of a compound with moments on an open d shell can be several times too narrow."]}, "run_times": {"this_property": ["r²SCAN relaxation in a fixed cell, 11 runs (120 atoms, 32 k-points, spin-polarised): from 18 min (5 steps) to 61 min (6 steps) on 16 vCPUs, summing to 6.6 h.", "r²SCAN single point with band energies, 3 runs (120 atoms, 32 k-points, bands at 28 k-points, spin-polarised): 14 to 19 min each on 16 vCPUs (Intel Xeon), summing to 49 min.", "Together these used 119 vCPU-hours."]}}